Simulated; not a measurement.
{"formula": "CePdGa6", "space_group": "P4/mmm", "property": "Bader charges", "method": {"name": "r²SCAN, with Bader's analysis of the density", "program": "our DFT code", "known_error": "In our tests on over 100 crystals, our DFT code's and VASP's mean charges of an element differed by 0.01 e in the median, and by about 0.3 e at most, in perchlorates, where our DFT code's match a calculation with all the electrons."}, "notes": ["Sites are numbered by element in the order of the structure's list, and are given only where an element's atoms differ by 0.05 e or more.", "A Bader charge is not an oxidation state: in a salt it's usually smaller, and in an alloy it also counts how the atoms share the space.", "Our own script averages the atoms' charges, and gives any maximum of the density on a bond between two like atoms of a non-metal or metalloid to those atoms.", "Electrons between the atoms, as in an electride, count as an atom's unless the density has a maximum there.", "The remaining notes are on the crystal's structure and ground state.", "r²SCAN leaves the 4f electron of trivalent Ce at the Fermi level, which can make an insulator a metal. A partly filled 4f shell has several states in r²SCAN, and a calculation can end in one that is up to 0.1 eV per atom above the lowest.", "r²SCAN can give a metal moments that are too large, or that the real one lacks, and can choose the wrong order."], "caution": "The crystal's structure or ground state is in some doubt; see the notes after the results.", "values": {"mean_charges_e": {"Ce": 1.44, "Pd": -0.94, "Ga": -0.08}, "charges_of_unlike_sites_e": {"Ga1": -0.49, "Ga2": 0.12}, "mean_basin_volumes_Å3": {"Ce": 22.3, "Pd": 19.8, "Ga": 17.9}}, "structure": {"cell": {"a": 4.363, "c": 7.866}, "sites": [["Ce", "1a", 0, 0, 0], ["Pd", "1b", 0, 0, 0.5], ["Ga", "2h", 0.5, 0.5, 0.1522], ["Ga", "4i", 0, 0.5, 0.3282]], "relaxed_in": "r²SCAN", "starting_structure": "a calculated one from the Materials Project"}, "ground_state": {"method": "r²SCAN", "program": "our DFT code", "energy_above_hull_meV_per_atom": 0, "magnetic_order": "ferromagnetic", "kind_of_order_is_decided_in_this_method": false}, "notes_on_the_results": {"notes": ["The remaining notes are on the crystal's structure and ground state.", "The magnetic order is undecided, since the lowest states are too close to rank with confidence.", "A distortion to a lower symmetry strains the crystal by up to 0.5%, which is averaged out in the structure that is given."]}, "run_times": {"this_property": ["Our DFT code, r²SCAN single point with Bader charges (16 atoms, 288 k-points, spin-polarised): 88 s on 16 vCPUs (AMD EPYC)."]}}